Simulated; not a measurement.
{"formula": "Sc2Fe5C4", "space_group": "Fmmm", "property": "electric field gradients and quadrupole couplings", "method": {"name": "r²SCAN", "program": "dft", "known_error": "In our tests on 74 crystals, none a known magnet or with a U, 83 quadrupole couplings lay typically 10% from the measured ones, but small ones can be far off, and in four salts with nearly degenerate d orbitals Fe's Mössbauer splittings were mostly 1.6 to 3 times too large."}, "notes": ["The gradients are for atoms at rest. Vzz is the tensor's principal value of largest size. A coupling is the size of eQVzz/h, for the isotope's tabulated quadrupole moment Q (Stone, IAEA, INDC(NDS)-0833, 2021). A site's number counts its element's sites in the structure's order.", "The gradients are those of the magnetic state, whose order, uneven filling of the orbitals or slight distortion can give a site a gradient or an asymmetry that the structure's symmetry forbids. Where it makes a site's atoms differ, the largest is given. An NQR line leaves out the hyperfine field of that order, which would split it.", "The remaining notes are on the crystal's structure and ground state.", "r²SCAN puts the magnetic metals Cr, Fe and Co too low in energy beside many of their compounds, so one that has been made can seem unstable, most of all where that element is among its competing phases.", "r²SCAN can give a metal moments that are too large, or that the real one lacks, and can choose the wrong order."], "caution": "Some of these results are doubtful; see the notes after them.", "structure": {"cell": {"a": 4.783, "b": 9.418, "c": 9.988}, "sites": [["Sc", "8i", 0, 0, 0.3456], ["Fe", "4a", 0, 0, 0], ["Fe", "8e", 0.25, 0.25, 0], ["Fe", "8f", 0.25, 0.25, 0.25], ["C", "16m", 0, 0.1492, 0.1391]], "relaxed_in": "r²SCAN", "starting_structure": "a calculated one from the Open Quantum Materials Database"}, "values": {"sites": {"Sc": {"Vzz_1e21_V_per_m2": -0.82, "asymmetry": 0.66, "Vzz_axis": "along b", "isotope": "45Sc", "quadrupole_coupling_size_MHz": 4.37, "highest_NQR_line_MHz": 0.894}, "Fe1": {"Vzz_1e21_V_per_m2": -3.08, "asymmetry": 0.79}, "Fe2": {"Vzz_1e21_V_per_m2": 4.84, "asymmetry": 0.71}, "Fe3": {"Vzz_1e21_V_per_m2": -1.68, "asymmetry": 0.09}, "C": {"Vzz_1e21_V_per_m2": -1.33, "asymmetry": 1.0}}}, "ground_state": {"method": "r²SCAN", "program": "dft", "energy_above_hull_meV_per_atom": 192, "magnetic_order": "ferrimagnetic", "kind_of_order_is_decided_in_this_method": false}, "notes_on_the_results": {"notes": ["At Fe1, Fe2, Fe3 and C, a coarser mesh of k-points may change the gradient by up to a quarter, or by 0.04 × 10²¹ V/m² where it is small.", "Where the asymmetry is near 1, Vzz's sign and axis say little.", "The remaining notes are on the crystal's structure and ground state.", "The magnetic order is undecided, since the lowest states are too close to rank with confidence."]}, "run_times": {"this_property": ["r²SCAN single point with electric field gradients, 2 runs (11 atoms, spin-polarised): 57 s (864 k-points) and 88 s (1,920 k-points) on 16 vCPUs (AMD EPYC)."]}}